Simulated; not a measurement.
{"formula": "Y2Co(SO4)2(TeO3)2", "space_group": "P-1", "property": "magnetic ordering temperature, exchange couplings and magnons", "method": {"name": "r²SCAN+U (U = 2.3 eV on Co) fit to collinear orders' energies, with a classical Monte Carlo", "program": "The DFT code and UppASD 6.0.2", "known_error": "On oxides and fluorides with a U it was mostly too low, and came within a quarter of the measured ordering temperature for 7 of 9 in our first test but only 1 of 11 in a second, where it gave 0.1 to 2 times the measured one, and it was far too high for a ferromagnetic iodide."}, "notes": ["These values belong to the calculated collinear order, which may well not be the real one, and another order would have others.", "The couplings are from the energies of collinear orders, with the relaxed crystal held. 14 runs were made, in cells of up to 42 atoms. The k-meshes have 18 to 27 points.", "The model leaves out anisotropy, which can hold a collinear order against a small gain.", "The Curie–Weiss temperature is much rougher than an ordering temperature, and can have the wrong sign where couplings compete.", "A coupling's neighbours are the number of such pairs that an atom of its first site has, on average.", "With the same couplings, quantum spins S would have mean-field and Curie–Weiss temperatures (S + 1)/S times as large as these classical ones.", "With a U the couplings and magnons may still be too strong. Classical spins order too low, which can hide that in the temperature.", "The values leave out spin–orbit coupling.", "The remaining notes are on the crystal's structure and ground state.", "In our tests on oxides, the gap in r²SCAN with a U missed measured ones by 0.5 eV on average, and was about as often too wide as too narrow.", "r²SCAN+U can choose the wrong magnetic order, or give one to a crystal that really has none."], "caution": "Some of these results are doubtful; see the notes after them.", "values": {"curie_temperature_K": null, "mean_field_temperature_K": null, "curie_weiss_temperature_K": -2.2, "model_keeps_the_order": false, "magnon_bandwidth_meV": null, "mean_spins_with_what_they_induce_μB": {"Co": 3.0}, "chief_couplings": [{"pair": "Co–Co", "distance_Å": 5.26, "neighbours": 2, "J_meV": -0.28}, {"pair": "Co–Co", "distance_Å": 7.81, "neighbours": 2, "J_meV": 0.0}, {"pair": "Co–Co", "distance_Å": 8.09, "neighbours": 2, "J_meV": 0.0}, {"pair": "Co–Co", "distance_Å": 8.25, "neighbours": 2, "J_meV": 0.0}, {"pair": "Co–Co", "distance_Å": 8.49, "neighbours": 2, "J_meV": 0.0}, {"pair": "Co–Co", "distance_Å": 8.98, "neighbours": 2, "J_meV": 0.0}, {"pair": "Co–Co", "distance_Å": 9.1, "neighbours": 2, "J_meV": 0.0}]}, "structure": {"cell": {"a": 5.264, "b": 7.812, "c": 8.092, "alpha": 64.54, "beta": 72.8, "gamma": 85.85}, "sites": [["Y", "2i", 0.0814, 0.2517, 0.5181], ["Co", "1a", 0, 0, 0], ["Te", "2i", 0.5156, 0.2731, 0.8386], ["S", "2i", 0.233, 0.7548, 0.7488], ["O", "2i", 0.0928, 0.5944, 0.7552], ["O", "2i", 0.1298, 0.7748, 0.9291], ["O", "2i", 0.1795, 0.9254, 0.586], ["O", "2i", 0.2497, 0.5612, 0.3963], ["O", "2i", 0.2525, 0.9226, 0.169], ["O", "2i", 0.2762, 0.1942, 0.749], ["O", "2i", 0.479, 0.2712, 0.2864]], "relaxed_in": "r²SCAN+U (U = 2.3 eV on Co)", "starting_structure": "a calculated one from the Materials Cloud three-dimensional crystals database, as copied in the data set Massive Atomic Diversity"}, "ground_state": {"method": "r²SCAN+U", "program": "dft", "energy_above_hull_meV_per_atom": 0, "magnetic_order": "ferromagnetic", "kind_of_order_is_decided_in_this_method": false}, "notes_on_the_results": {"notes": ["They are fitted to E = −Σ J e·e over pairs of unit vectors, so a positive J favours parallel spins. There are 7 couplings, out to 9.1 Å, which take in those of longer bonds. They have as many terms as there are energies, so nothing tests the fit. One of the orders lies 0.56 meV per spin below the calculated order.", "All of one atom's couplings add up to: Co −0.56 meV.", "Cooled in UppASD, the model ends in another collinear order, 0.56 meV per spin below this order. In that state the Co–Co pairs at 5.26 Å that are parallel in this order have a mean cosine of −1.00, and the Co–Co pairs at 8.09 Å that are parallel in this order have a mean cosine of −1.00.", "In a classical Monte Carlo (UppASD) the cooled state orders at 0.22 K, against 2.1 K in mean field. Since that state isn't the collinear order that was calculated, neither of its temperatures is given as a value. Its couplings of over a twentieth of the strongest join the spins only into chains. The Monte Carlo's figure then rests on what little holds the order together, and on the shape of the sample that was simulated, so it isn't given as a value. Whether and where the real crystal orders would also depend on quantum fluctuations and on the anisotropy, which is left out.", "The remaining notes are on the crystal's structure and ground state.", "The magnetic order is undecided, since the lowest states are too close to rank with confidence.", "The gap depends on the order: in r²SCAN+U and on the same k-points, another state, with opposed spins and no net moment, has a gap that is 0.05 eV wider."]}, "run_times": {"this_property": ["r²SCAN+U single point, 14 runs (42 atoms, spin-polarised): from 25 s (20 k-points) to 1.9 min (18 k-points) on 16 vCPUs, summing to 14 min.", "UppASD, classical Heisenberg Monte Carlo temperature scan with the model's ground state (1 spin and 7 couplings per cell, supercells of some thousands of spins): 28 s on 16 vCPUs (Intel Xeon).", "Together these used 3.8 vCPU-hours."]}}